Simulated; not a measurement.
{"material": "amorphous La₀.₇Be₀.₃O₀.₈₂N₀.₃₅ on GaSb", "family": "amorphous insulators on silicon, germanium and other cubic channels", "design": {"channel": "GaSb", "host": "La", "guest": "Be", "share": 0.3, "nitrogen": 0.3}, "what": "one periodic stack of amorphous La₀.₇Be₀.₃O₀.₈₂N₀.₃₅ and GaSb(001), with two interfaces", "formula": "Be22Ga48La51N29O67Sb40", "method": "A stack is periodic, with two abrupt interfaces on GaSb(001), and has no native oxide, interlayer, hydrogen or fixed charge. Both of the channel's faces end in Ga. The insulator has just enough extra anions to take the electrons of the faces' cut bonds. The insulator was melted and quenched between the faces by the learned potential PET-MAD, with every mass set to 25 u, under restraints that keep the channel whole, its back bonds free of anions, the anions apart and the film unpolarised. Then r²SCAN relaxed it for up to about eight steps at one k-point, with the channel's inner planes held, and lined up the two sides by the potentials at their atoms. The insulator's edges are medians over 6 cells of the glass alone, which PET-MAD quenched and r²SCAN relaxed. They are from PBE0 with 1/ε∞ of exact exchange, in one snapshot of PET-MAD's zero-point and 300 K vibrations. The channel's edges are HSE06's at r²SCAN's lattice, with the valence edge raised as spin–orbit coupling raises r²SCAN's. The code is our DFT code, but for the channel's lattice and spin–orbit shift and the glass's ε∞, which are VASP's.", "check_against_measurements": {"summary": "This method failed its check, against internal photoemission from one group on 12 channels and photoemission from seven groups on silicon. Between channels, a change in the insulator's conduction edge over the channel's valence edge was 0.68 eV off (root mean square), where 0.5 was allowed and predicting no change gives 0.70. A change of insulator was 0.69 eV off for electrons, against 0.64, and 0.87 for holes, against 0.92. Without silica, both were about twice as far off as predicting no change. Against internal photoemission, the conduction edges of insulators other than silica lay 0.5 eV too low on silicon, on average, and 0.5 eV too high on germanium. Barriers for holes were 0.7 eV too high on average, and Al₂O₃'s and HfO₂'s on silicon 0.9 to 2.3 eV too high. Nine of the alloy channels weren't compared, SiGe among them. The channel's gap, which the barrier for electrons subtracts, is unchecked, as are the density, the permittivity and the bonds.", "properties": {}}, "caveats": ["The potential feels no long-range field, and it sets where the ions near the interface end up, and so the interface's dipole. Melting eight pairs again in r²SCAN moved their mean barriers by up to 0.7 eV, and the standard errors leave that out.", "A stack has a gap if r²SCAN gives it over 0.3 eV at its one k-point. The others are averaged in, and the mean is unsound if they are the majority.", "By our own rule, a cell is partly crystallised if its cations' strongest Bragg peak is over half a perfect crystal's. Glassy ones have 0.15 to 0.4 of it, and some lie between.", "The hybrid's gaps of these glasses can miss those of real films by about 2 eV either way. Silica's is 9.9 eV against a measured 8.9 (Afanas'ev and Stesmans, 2000)."], "this_stack": {"electron_barrier_ev": 1.578, "hole_barrier_ev": 1.325, "r2scan_gap_at_one_k_point_ev": 1.046}, "mean_of_all_stacks": {"electron_barrier_ev": 1.613, "hole_barrier_ev": 1.289, "percent_with_a_gap": 60.0}, "partly_crystallised": false, "strongest_bragg_peak_of_the_cations": 0.175, "mean_atom_of_the_channel_faces": {"bonds_to_insulator_anions": 1.875, "bonds_to_insulator_cations": 0.062, "bonds_along_the_face": 0.0, "share_with_under_four_bonds": 0.125}, "largest_force_left_ev_angstrom": 0.1, "quench_ps": 14.4, "structure_from_learned_potential": {"lattice_angstrom": [[12.272, 0.0, 0.0], [0.0, 12.272, 0.0], [0.0, 0.0, 34.668]], "sites_fractional": [["Ga", 0.9848, 0.9663, 0.4571], ["Ga", 0.2601, 0.2827, 0.441], ["Ga", 0.0286, 0.5012, 0.4403], ["Ga", 0.2018, 0.6965, 0.4315], ["Ga", 0.5394, 0.0318, 0.4383], ["Ga", 0.7362, 0.2178, 0.4445], ["Ga", 0.49, 0.4798, 0.435], ["Ga", 0.7746, 0.7708, 0.4424], ["Sb", 0.1307, 0.3764, 0.3918], ["Sb", 0.375, 0.1285, 0.4004], ["Sb", 0.1187, 0.8751, 0.4025], ["Sb", 0.3787, 0.628, 0.3953], ["Sb", 0.6346, 0.3655, 0.397], ["Sb", 0.889, 0.1149, 0.4047], ["Sb", 0.6359, 0.8789, 0.3962], ["Sb", 0.88, 0.6216, 0.4011], ["Ga", 0.9974, 0.2454, 0.3546], ["Ga", 0.2516, 0.0005, 0.3558], ["Ga", 0.9982, 0.7489, 0.3549], ["Ga", 0.2529, 0.5025, 0.3507], ["Ga", 0.4995, 0.2498, 0.3541], ["Ga", 0.7602, 0.0067, 0.3542], ["Ga", 0.5058, 0.7572, 0.3525], ["Ga", 0.7519, 0.5017, 0.3547], ["Sb", 0.125, 0.125, 0.3097], ["Sb", 0.375, 0.375, 0.3097], ["Sb", 0.125, 0.625, 0.3097], ["Sb", 0.375, 0.875, 0.3097], ["Sb", 0.625, 0.125, 0.3097], ["Sb", 0.875, 0.375, 0.3097], ["Sb", 0.625, 0.625, 0.3097], ["Sb", 0.875, 0.875, 0.3097], ["Ga", 0.0, 0.0, 0.2655], ["Ga", 0.25, 0.25, 0.2655], ["Ga", 0.0, 0.5, 0.2655], ["Ga", 0.25, 0.75, 0.2655], ["Ga", 0.5, 0.0, 0.2655], ["Ga", 0.75, 0.25, 0.2655], ["Ga", 0.5, 0.5, 0.2655], ["Ga", 0.75, 0.75, 0.2655], ["Sb", 0.125, 0.375, 0.2212], ["Sb", 0.375, 0.125, 0.2212], ["Sb", 0.125, 0.875, 0.2212], ["Sb", 0.375, 0.625, 0.2212], ["Sb", 0.625, 0.375, 0.2212], ["Sb", 0.875, 0.125, 0.2212], ["Sb", 0.625, 0.875, 0.2212], ["Sb", 0.875, 0.625, 0.2212], ["Ga", 0.0, 0.25, 0.177], ["Ga", 0.25, 0.0, 0.177], ["Ga", 0.0, 0.75, 0.177], ["Ga", 0.25, 0.5, 0.177], ["Ga", 0.5, 0.25, 0.177], ["Ga", 0.75, 0.0, 0.177], ["Ga", 0.5, 0.75, 0.177], ["Ga", 0.75, 0.5, 0.177], ["Sb", 0.125, 0.125, 0.1327], ["Sb", 0.375, 0.375, 0.1327], ["Sb", 0.125, 0.625, 0.1327], ["Sb", 0.375, 0.875, 0.1327], ["Sb", 0.625, 0.125, 0.1327], ["Sb", 0.875, 0.375, 0.1327], ["Sb", 0.625, 0.625, 0.1327], ["Sb", 0.875, 0.875, 0.1327], ["Ga", 0.9978, 0.0016, 0.0876], ["Ga", 0.2464, 0.2548, 0.0889], ["Ga", 0.0022, 0.4979, 0.0857], ["Ga", 0.2465, 0.7544, 0.0891], ["Ga", 0.494, 0.008, 0.0876], ["Ga", 0.7511, 0.2486, 0.0868], ["Ga", 0.5004, 0.4989, 0.0892], ["Ga", 0.7579, 0.7468, 0.0869], ["Sb", 0.1288, 0.3671, 0.0395], ["Sb", 0.3699, 0.1411, 0.0414], ["Sb", 0.1275, 0.8817, 0.043], ["Sb", 0.368, 0.624, 0.0458], ["Sb", 0.6224, 0.3784, 0.0437], ["Sb", 0.8865, 0.1315, 0.0403], ["Sb", 0.6347, 0.8904, 0.0443], ["Sb", 0.8905, 0.6337, 0.0385], ["Ga", 0.0446, 0.2112, 0.9878], ["Ga", 0.2254, 0.0286, 0.9968], ["Ga", 0.0002, 0.7938, 0.9885], ["Ga", 0.2761, 0.4743, 0.9967], ["Ga", 0.4648, 0.3019, 0.9953], ["Ga", 0.7897, 0.9859, 0.9951], ["Ga", 0.5434, 0.7136, 0.0187], ["Ga", 0.7329, 0.5223, 0.0006], ["N", 0.961, 0.194, 0.614], ["Be", 0.8846, 0.5179, 0.7673], ["La", 0.0726, 0.1341, 0.5595], ["La", 0.2556, 0.6565, 0.6197], ["O", 0.4101, 0.6539, 0.9218], ["La", 0.5667, 0.1235, 0.6849], ["La", 0.7787, 0.7842, 0.6927], ["O", 0.8642, 0.8723, 0.4698], ["O", 0.4818, 0.9355, 0.4766], ["La", 0.6375, 0.5887, 0.7821], ["O", 0.3794, 0.3626, 0.5285], ["O", 0.0632, 0.9866, 0.5015], ["Be", 0.3096, 0.8115, 0.7659], ["La", 0.8501, 0.0054, 0.5956], ["O", 0.0294, 0.271, 0.8205], ["O", 0.6739, 0.6476, 0.5845], ["O", 0.9483, 0.8296, 0.8855], ["La", 0.4878, 0.7824, 0.8732], ["O", 0.7869, 0.3182, 0.4824], ["La", 0.5693, 0.8068, 0.606], ["O", 0.2997, 0.915, 0.5433], ["N", 0.7638, 0.4593, 0.9522], ["N", 0.8, 0.9432, 0.8279], ["La", 0.6908, 0.9392, 0.7761], ["N", 0.664, 0.8241, 0.8935], ["Be", 0.9937, 0.0048, 0.7228], ["La", 0.4214, 0.7767, 0.6955], ["La", 0.1358, 0.814, 0.8564], ["La", 0.5301, 0.3026, 0.7721], ["Be", 0.5568, 0.5017, 0.8554], ["O", 0.5952, 0.8223, 0.6727], ["N", 0.5369, 0.4792, 0.7421], ["O", 0.0935, 0.434, 0.8961], ["La", 0.0521, 0.2483, 0.8937], ["O", 0.4002, 0.6004, 0.6733], ["O", 0.8859, 0.1258, 0.8863], ["La", 0.7565, 0.3401, 0.8408], ["N", 0.5804, 0.1023, 0.7551], ["O", 0.5808, 0.5274, 0.6366], ["O", 0.8222, 0.5243, 0.8062], ["La", 0.1157, 0.8353, 0.5466], ["N", 0.9637, 0.2913, 0.9518], ["La", 0.8252, 0.3304, 0.5847], ["N", 0.381, 0.8158, 0.6122], ["La", 0.6793, 0.0161, 0.8769], ["N", 0.2093, 0.7616, 0.6883], ["La", 0.7516, 0.7453, 0.9459], ["N", 0.9931, 0.4259, 0.4847], ["La", 0.3559, 0.4576, 0.7146], ["La", 0.3733, 0.0224, 0.6004], ["O", 0.2043, 0.6031, 0.8526], ["Be", 0.4072, 0.431, 0.4925], ["La", 0.1832, 0.1469, 0.7051], ["O", 0.2008, 0.5587, 0.9601], ["O", 0.891, 0.5141, 0.5562], ["Be", 0.9721, 0.7294, 0.913], ["O", 0.4247, 0.2084, 0.8203], ["Be", 0.7858, 0.5115, 0.9053], ["O", 0.1616, 0.5351, 0.6747], ["O", 0.959, 0.7042, 0.6985], ["O", 0.2995, 0.847, 0.8905], ["O", 0.8193, 0.3868, 0.6457], ["N", 0.1092, 0.9646, 0.7044], ["O", 0.479, 0.0536, 0.9033], ["O", 0.666, 0.5252, 0.8834], ["O", 0.0407, 0.958, 0.5912], ["O", 0.3738, 0.3852, 0.4519], ["O", 0.0089, 0.2962, 0.687], ["O", 0.2063, 0.5971, 0.7432], ["La", 0.9792, 0.4873, 0.9495], ["N", 0.2675, 0.3281, 0.6735], ["La", 0.4718, 0.251, 0.8866], ["La", 0.0022, 0.5238, 0.8437], ["La", 0.4202, 0.0396, 0.7861], ["O", 0.9742, 0.2535, 0.5219], ["N", 0.6322, 0.125, 0.4675], ["La", 0.33, 0.6042, 0.8039], ["Be", 0.684, 0.5885, 0.6248], ["N", 0.0172, 0.5073, 0.7671], ["La", 0.9431, 0.5124, 0.6767], ["O", 0.2551, 0.7043, 0.5532], ["O", 0.7098, 0.0472, 0.9529], ["Be", 0.9111, 0.3233, 0.4927], ["N", 0.3792, 0.1289, 0.6571], ["La", 0.6671, 0.4172, 0.6909], ["La", 0.7584, 0.5118, 0.5051], ["N", 0.1095, 0.0124, 0.8671], ["O", 0.2785, 0.1642, 0.7601], ["O", 0.9985, 0.1203, 0.7436], ["La", 0.2687, 0.7547, 0.9535], ["La", 0.2806, 0.3338, 0.6004], ["Be", 0.6453, 0.0957, 0.5973], ["O", 0.5941, 0.4186, 0.82], ["La", 0.2282, 0.2603, 0.8135], ["La", 0.8631, 0.6996, 0.5864], ["O", 0.5101, 0.6207, 0.8342], ["La", 0.5779, 0.2612, 0.5199], ["O", 0.2615, 0.2413, 0.8815], ["Be", 0.3776, 0.2512, 0.6748], ["O", 0.2177, 0.7849, 0.7939], ["Be", 0.1446, 0.4954, 0.7622], ["La", 0.5054, 0.7307, 0.4799], ["O", 0.5446, 0.9353, 0.8228], ["La", 0.9778, 0.986, 0.9222], ["N", 0.7887, 0.1963, 0.7922], ["O", 0.4648, 0.1103, 0.5334], ["Be", 0.0232, 0.2872, 0.6404], ["La", 0.5448, 0.5153, 0.9392], ["La", 0.5149, 0.5339, 0.5613], ["La", 0.2694, 0.0416, 0.9047], ["Be", 0.2589, 0.3247, 0.5184], ["La", 0.0533, 0.7176, 0.7578], ["Be", 0.8671, 0.8317, 0.5139], ["N", 0.6646, 0.4107, 0.5479], ["La", 0.2753, 0.4895, 0.9038], ["O", 0.7924, 0.8844, 0.5451], ["O", 0.458, 0.4441, 0.88], ["N", 0.1288, 0.0994, 0.961], ["O", 0.3164, 0.9103, 0.7371], ["O", 0.5709, 0.9915, 0.5898], ["La", 0.0425, 0.8438, 0.6561], ["La", 0.9322, 0.2944, 0.7568], ["Be", 0.1675, 0.4105, 0.6637], ["N", 0.5023, 0.5257, 0.4876], ["N", 0.8846, 0.629, 0.9067], ["La", 0.3152, 0.0606, 0.5025], ["O", 0.5415, 0.2267, 0.9566], ["La", 0.5191, 0.0419, 0.967], ["O", 0.1263, 0.608, 0.4633], ["O", 0.162, 0.3804, 0.5408], ["N", 0.0763, 0.7627, 0.9413], ["Be", 0.3547, 0.7951, 0.561], ["N", 0.3857, 0.406, 0.967], ["O", 0.4814, 0.2992, 0.6962], ["N", 0.2005, 0.2435, 0.4881], ["O", 0.2435, 0.4266, 0.7796], ["N", 0.8771, 0.8785, 0.9723], ["O", 0.4786, 0.7543, 0.5423], ["O", 0.0594, 0.7073, 0.6012], ["O", 0.6624, 0.2302, 0.8847], ["O", 0.992, 0.7105, 0.8191], ["O", 0.6951, 0.1427, 0.558], ["La", 0.0667, 0.5465, 0.5326], ["N", 0.7131, 0.1099, 0.6359], ["Be", 0.1938, 0.636, 0.7], ["O", 0.9502, 0.7418, 0.5257], ["O", 0.785, 0.6166, 0.6495], ["O", 0.0988, 0.3829, 0.6261], ["Be", 0.7098, 0.1769, 0.7554], ["La", 0.8164, 0.7549, 0.8462], ["O", 0.2548, 0.1515, 0.5684], ["Be", 0.4552, 0.5359, 0.6399], ["O", 0.8812, 0.9558, 0.7097], ["O", 0.6929, 0.7044, 0.4811], ["N", 0.6278, 0.6376, 0.9851], ["La", 0.7712, 0.2605, 0.9423], ["La", 0.6233, 0.9883, 0.5219], ["O", 0.3276, 0.9519, 0.9649], ["N", 0.7224, 0.2449, 0.7156], ["La", 0.8556, 0.1614, 0.6769], ["La", 0.9379, 0.076, 0.8216], ["Be", 0.0846, 0.3196, 0.5053], ["O", 0.724, 0.7563, 0.76], ["O", 0.8695, 0.4121, 0.8864], ["O", 0.8484, 0.8474, 0.6304], ["N", 0.3759, 0.4989, 0.6054], ["O", 0.4079, 0.7327, 0.7624], ["Be", 0.2108, 0.8837, 0.7108], ["O", 0.8221, 0.4843, 0.7297]]}, "structure_after_r2scan": {"lattice_angstrom": [[12.272, 0.0, 0.0], [0.0, 12.272, 0.0], [0.0, 0.0, 34.668]], "sites_fractional": [["Ga", 0.9763, 0.96, 0.4572], ["Ga", 0.2558, 0.277, 0.4422], ["Ga", 0.0234, 0.4986, 0.4414], ["Ga", 0.1979, 0.692, 0.4323], ["Ga", 0.5316, 0.0261, 0.4384], ["Ga", 0.7281, 0.2133, 0.4456], ["Ga", 0.4845, 0.4745, 0.4367], ["Ga", 0.7666, 0.7653, 0.4429], ["Sb", 0.1284, 0.375, 0.393], ["Sb", 0.3722, 0.1271, 0.4003], ["Sb", 0.1148, 0.8706, 0.4031], ["Sb", 0.3755, 0.6229, 0.3954], ["Sb", 0.6307, 0.3634, 0.3978], ["Sb", 0.8851, 0.1142, 0.4061], ["Sb", 0.6341, 0.8781, 0.3961], ["Sb", 0.8774, 0.6198, 0.4015], ["Ga", 0.9958, 0.2436, 0.3552], ["Ga", 0.2493, 0.9978, 0.3561], ["Ga", 0.9955, 0.7459, 0.3547], ["Ga", 0.2492, 0.4987, 0.3506], ["Ga", 0.4974, 0.2484, 0.354], ["Ga", 0.7601, 0.0062, 0.3545], ["Ga", 0.5037, 0.7556, 0.3532], ["Ga", 0.7497, 0.4994, 0.355], ["Sb", 0.125, 0.125, 0.3097], ["Sb", 0.375, 0.375, 0.3097], ["Sb", 0.125, 0.625, 0.3097], ["Sb", 0.375, 0.875, 0.3097], ["Sb", 0.625, 0.125, 0.3097], ["Sb", 0.875, 0.375, 0.3097], ["Sb", 0.625, 0.625, 0.3097], ["Sb", 0.875, 0.875, 0.3097], ["Ga", 0.0, 0.0, 0.2655], ["Ga", 0.25, 0.25, 0.2655], ["Ga", 0.0, 0.5, 0.2655], ["Ga", 0.25, 0.75, 0.2655], ["Ga", 0.5, 0.0, 0.2655], ["Ga", 0.75, 0.25, 0.2655], ["Ga", 0.5, 0.5, 0.2655], ["Ga", 0.75, 0.75, 0.2655], ["Sb", 0.125, 0.375, 0.2212], ["Sb", 0.375, 0.125, 0.2212], ["Sb", 0.125, 0.875, 0.2212], ["Sb", 0.375, 0.625, 0.2212], ["Sb", 0.625, 0.375, 0.2212], ["Sb", 0.875, 0.125, 0.2212], ["Sb", 0.625, 0.875, 0.2212], ["Sb", 0.875, 0.625, 0.2212], ["Ga", 0.0, 0.25, 0.177], ["Ga", 0.25, 0.0, 0.177], ["Ga", 0.0, 0.75, 0.177], ["Ga", 0.25, 0.5, 0.177], ["Ga", 0.5, 0.25, 0.177], ["Ga", 0.75, 0.0, 0.177], ["Ga", 0.5, 0.75, 0.177], ["Ga", 0.75, 0.5, 0.177], ["Sb", 0.125, 0.125, 0.1327], ["Sb", 0.375, 0.375, 0.1327], ["Sb", 0.125, 0.625, 0.1327], ["Sb", 0.375, 0.875, 0.1327], ["Sb", 0.625, 0.125, 0.1327], ["Sb", 0.875, 0.375, 0.1327], ["Sb", 0.625, 0.625, 0.1327], ["Sb", 0.875, 0.875, 0.1327], ["Ga", 0.9974, 0.0015, 0.0884], ["Ga", 0.2453, 0.2554, 0.0892], ["Ga", 0.0016, 0.4977, 0.0856], ["Ga", 0.2447, 0.7553, 0.0893], ["Ga", 0.4923, 0.0094, 0.0879], ["Ga", 0.7501, 0.2496, 0.0871], ["Ga", 0.4997, 0.4989, 0.0898], ["Ga", 0.7565, 0.7473, 0.0873], ["Sb", 0.1237, 0.3641, 0.0406], ["Sb", 0.3668, 0.1384, 0.0424], ["Sb", 0.1228, 0.8793, 0.0438], ["Sb", 0.3627, 0.6209, 0.0473], ["Sb", 0.6183, 0.3749, 0.0446], ["Sb", 0.8834, 0.1292, 0.0424], ["Sb", 0.6295, 0.8888, 0.046], ["Sb", 0.8857, 0.6312, 0.0399], ["Ga", 0.0362, 0.2072, 0.9893], ["Ga", 0.2219, 0.026, 0.9987], ["Ga", 0.9917, 0.7899, 0.9904], ["Ga", 0.2701, 0.4733, 0.9984], ["Ga", 0.4594, 0.2969, 0.9963], ["Ga", 0.7828, 0.9832, 0.9986], ["Ga", 0.5371, 0.7121, 0.021], ["Ga", 0.7264, 0.5197, 0.0023], ["N", 0.9517, 0.1826, 0.6136], ["Be", 0.8794, 0.509, 0.7668], ["La", 0.0626, 0.126, 0.5585], ["La", 0.2414, 0.6484, 0.6208], ["O", 0.3997, 0.6536, 0.9243], ["La", 0.5564, 0.1132, 0.6842], ["La", 0.7644, 0.7732, 0.6945], ["O", 0.8557, 0.8672, 0.4703], ["O", 0.4707, 0.9306, 0.4765], ["La", 0.6326, 0.5775, 0.7837], ["O", 0.3665, 0.3601, 0.5301], ["O", 0.0538, 0.9786, 0.5019], ["Be", 0.294, 0.8142, 0.7663], ["La", 0.8387, 0.9979, 0.5956], ["O", 0.0136, 0.2749, 0.8229], ["O", 0.6594, 0.6379, 0.5845], ["O", 0.9349, 0.825, 0.8885], ["La", 0.4768, 0.7839, 0.873], ["O", 0.7763, 0.3146, 0.4835], ["La", 0.5597, 0.8013, 0.6074], ["O", 0.2884, 0.9079, 0.5439], ["N", 0.7535, 0.4574, 0.9539], ["N", 0.7943, 0.9347, 0.8291], ["La", 0.6888, 0.9322, 0.7755], ["N", 0.6444, 0.8297, 0.8986], ["Be", 0.9712, 0.9942, 0.7267], ["La", 0.4049, 0.7794, 0.6952], ["La", 0.1224, 0.811, 0.8573], ["La", 0.5248, 0.2956, 0.7731], ["Be", 0.5473, 0.4977, 0.857], ["O", 0.5822, 0.8243, 0.6747], ["N", 0.5316, 0.4721, 0.7435], ["O", 0.0833, 0.4317, 0.8972], ["La", 0.0388, 0.2469, 0.8946], ["O", 0.3866, 0.5992, 0.6757], ["O", 0.8718, 0.1288, 0.8864], ["La", 0.7513, 0.3308, 0.8424], ["N", 0.5727, 0.0921, 0.7549], ["O", 0.5657, 0.5232, 0.6386], ["O", 0.8171, 0.5071, 0.8059], ["La", 0.1048, 0.8253, 0.5458], ["N", 0.9534, 0.2866, 0.9543], ["La", 0.8064, 0.3101, 0.5863], ["N", 0.3726, 0.8087, 0.6143], ["La", 0.6689, 0.016, 0.8742], ["N", 0.1915, 0.7544, 0.6897], ["La", 0.7423, 0.7434, 0.947], ["N", 0.9884, 0.4172, 0.4845], ["La", 0.3499, 0.4495, 0.7156], ["La", 0.363, 0.0175, 0.6008], ["O", 0.1966, 0.6016, 0.8539], ["Be", 0.3977, 0.4254, 0.494], ["La", 0.1683, 0.1336, 0.7065], ["O", 0.1915, 0.5543, 0.9625], ["O", 0.8759, 0.507, 0.5573], ["Be", 0.9612, 0.7242, 0.9149], ["O", 0.4147, 0.2007, 0.8197], ["Be", 0.7758, 0.5071, 0.9066], ["O", 0.1497, 0.5256, 0.6775], ["O", 0.9435, 0.6963, 0.6987], ["O", 0.2862, 0.8455, 0.8915], ["O", 0.8124, 0.3769, 0.6465], ["N", 0.0834, 0.9535, 0.7052], ["O", 0.4634, 0.054, 0.9032], ["O", 0.6563, 0.5228, 0.885], ["O", 0.0274, 0.944, 0.5904], ["O", 0.3718, 0.3764, 0.4535], ["O", 0.001, 0.2747, 0.6886], ["O", 0.2025, 0.593, 0.7447], ["La", 0.9685, 0.4857, 0.9502], ["N", 0.2563, 0.3183, 0.6767], ["La", 0.4621, 0.2503, 0.8854], ["La", 0.9942, 0.5142, 0.8428], ["La", 0.4137, 0.0316, 0.7855], ["O", 0.9646, 0.2449, 0.5205], ["N", 0.6249, 0.1185, 0.468], ["La", 0.3212, 0.6067, 0.8042], ["Be", 0.6697, 0.5804, 0.6251], ["N", 0.0116, 0.503, 0.767], ["La", 0.9343, 0.5078, 0.6756], ["O", 0.2465, 0.6982, 0.5553], ["O", 0.7103, 0.0521, 0.9568], ["Be", 0.9014, 0.3185, 0.4924], ["N", 0.368, 0.1207, 0.6579], ["La", 0.6598, 0.4062, 0.6904], ["La", 0.7381, 0.5034, 0.509], ["N", 0.0936, 0.0106, 0.8709], ["O", 0.2599, 0.15, 0.7624], ["O", 0.9829, 0.1068, 0.7489], ["La", 0.2585, 0.7536, 0.9538], ["La", 0.2665, 0.3242, 0.6032], ["Be", 0.635, 0.0933, 0.5964], ["O", 0.584, 0.4076, 0.8232], ["La", 0.2177, 0.2548, 0.8137], ["La", 0.8479, 0.6939, 0.5864], ["O", 0.5029, 0.6155, 0.8351], ["La", 0.5631, 0.2562, 0.5185], ["O", 0.2522, 0.2393, 0.8819], ["Be", 0.366, 0.2415, 0.677], ["O", 0.2032, 0.786, 0.7947], ["Be", 0.1399, 0.4911, 0.7627], ["La", 0.4974, 0.7248, 0.4816], ["O", 0.5395, 0.9321, 0.8243], ["La", 0.9613, 0.9858, 0.9234], ["N", 0.7742, 0.1867, 0.7942], ["O", 0.4538, 0.1041, 0.5341], ["Be", 0.0119, 0.2753, 0.6416], ["La", 0.5349, 0.5172, 0.9408], ["La", 0.4977, 0.5249, 0.5639], ["La", 0.2558, 0.0406, 0.9064], ["Be", 0.2477, 0.3175, 0.5204], ["La", 0.0416, 0.7107, 0.7578], ["Be", 0.8559, 0.824, 0.5138], ["N", 0.646, 0.3976, 0.5516], ["La", 0.265, 0.4874, 0.905], ["O", 0.7812, 0.8767, 0.5452], ["O", 0.447, 0.4434, 0.8823], ["N", 0.1216, 0.0958, 0.9642], ["O", 0.2944, 0.9091, 0.7359], ["O", 0.5636, 0.9872, 0.5913], ["La", 0.0286, 0.8327, 0.6553], ["La", 0.916, 0.2869, 0.7562], ["Be", 0.1565, 0.4009, 0.6668], ["N", 0.4941, 0.5195, 0.4897], ["N", 0.8743, 0.6239, 0.908], ["La", 0.3057, 0.0525, 0.5023], ["O", 0.5343, 0.2235, 0.9573], ["La", 0.5155, 0.0372, 0.9642], ["O", 0.1213, 0.6056, 0.4643], ["O", 0.1486, 0.3698, 0.5426], ["N", 0.0649, 0.7561, 0.9434], ["Be", 0.3444, 0.7892, 0.5619], ["N", 0.3802, 0.4037, 0.97], ["O", 0.472, 0.2878, 0.6975], ["N", 0.1925, 0.2375, 0.4888], ["O", 0.2376, 0.4219, 0.781], ["N", 0.8688, 0.8757, 0.9756], ["O", 0.4668, 0.7521, 0.5431], ["O", 0.043, 0.6901, 0.602], ["O", 0.6506, 0.2229, 0.8853], ["O", 0.981, 0.7047, 0.8204], ["O", 0.6852, 0.1355, 0.5571], ["La", 0.051, 0.5361, 0.5345], ["N", 0.7022, 0.1166, 0.6346], ["Be", 0.1861, 0.6274, 0.7016], ["O", 0.9372, 0.7329, 0.5258], ["O", 0.7698, 0.6088, 0.65], ["O", 0.0859, 0.3745, 0.6298], ["Be", 0.7, 0.1655, 0.7562], ["La", 0.809, 0.7491, 0.847], ["O", 0.2436, 0.1453, 0.5696], ["Be", 0.4412, 0.5342, 0.6425], ["O", 0.8532, 0.9482, 0.7172], ["O", 0.6848, 0.7004, 0.4818], ["N", 0.6235, 0.6358, 0.9886], ["La", 0.76, 0.2567, 0.9425], ["La", 0.6134, 0.9822, 0.5219], ["O", 0.3224, 0.95, 0.9667], ["N", 0.719, 0.2364, 0.7175], ["La", 0.8441, 0.1478, 0.6774], ["La", 0.9283, 0.0724, 0.822], ["Be", 0.0749, 0.3126, 0.5047], ["O", 0.7192, 0.7455, 0.763], ["O", 0.858, 0.406, 0.8892], ["O", 0.8338, 0.8424, 0.6322], ["N", 0.3605, 0.4908, 0.609], ["O", 0.397, 0.7427, 0.7647], ["Be", 0.1891, 0.8764, 0.7112], ["O", 0.8161, 0.475, 0.7294]]}, "definitions": "The barrier for holes is the channel's valence edge less the insulator's, and that for electrons is the insulator's conduction edge less the channel's. By our own rule, the glass's valence edge passes over one filled level for every 20 anions, which in oxides usually puts it 0.2 to 0.7 eV under the highest, and with nitrogen can put it further. Its conduction edge passes over up to as many empty levels that are spread over fewer than ten atoms.", "run_times": ["r²SCAN and HSE06 on the channel's crystal in our DFT code (8 atoms): 64 s on 16 vCPUs (AMD EPYC).", "melt, quench and vibrations of the glass with PET-MAD, 6 runs (102 atoms): 1,011 to 2,398 s each on 4 vCPUs (AMD EPYC, Intel Xeon).", "r²SCAN relaxation of the glass in our DFT code, 6 runs (102 atoms): 305 to 897 s each on 16 vCPUs (Intel Xeon).", "levels of the glass in our DFT code, once with HSE06 and twice with dielectric-dependent PBE0, 6 runs (102 atoms): 375 to 579 s each on 16 vCPUs (Intel Xeon).", "melt and quench of the insulator on the channel with PET-MAD, 10 runs (257 atoms): 570 to 1,571 s each on 16 vCPUs (AMD EPYC).", "r²SCAN relaxation of the stack in our DFT code, 10 runs (257 atoms): 537 to 1,566 s each on 16 vCPUs (AMD EPYC, Intel Xeon)."]}